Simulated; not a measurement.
{"step": "Rh(acac)(cod)* → Rh(acac)* + cod*", "covered_by": "Al*, 18 in the cell, or 11.4 a nm²", "abbreviations": {"acac": "acetylacetonate, C5H7O2", "cod": "1,5-cyclooctadiene, C8H12"}, "face": "Rh(111)", "about": "Part of a network of reactions for the thermal atomic layer deposition of Rh on itself. The slab was cut from the crystal at rev-vdW-DF2's lattice (a = 3.811 Å), and is 6.6 Å thick, with its lowest 50% of atoms held. In rev-vdW-DF2's tests of this slab with Cl, CO and an adatom, a finer k-mesh than the energies' moved an energy of adsorption by up to 0.01 eV (0.6%), a wider cell (where the site was the same) by 0.04 eV (2.1%), and more held layers by 0.06 eV (3.0%), where the percentages are of those energies' mean size. The clean slab has no moment in rev-vdW-DF2, but r²SCAN+rVV10 has a magnetic state that is 3 meV an atom lower, which isn't used.", "method": "Plane-wave PAW DFT in our DFT code. rev-vdW-DF2 made the structures and vibrations, from starts that learned potentials proposed, and r²SCAN+rVV10, optB88-vdW and RPBE are single points on those structures. optB88-vdW is close kin to rev-vdW-DF2, so their agreement shows little. RPBE has no dispersion, so it binds large fragments too weakly, to the slab and to each other. A star marks what is adsorbed. Energies are electronic, with no zero-point energy unless they say so. PET-MAD ran with D3 dispersion. The slab is Rh100, with its lowest 50 atoms held, in a cell of 1.57 nm² by 27.5 Å, with a dipole correction. Its k-mesh is 2×2 shifted for structures and 3×3 for energies, which are extrapolated from a Gaussian smearing of 0.2 eV. Each energy had a search for lower electronic states. rev-vdW-DF2's also tested for a magnet, and the other methods have spin only where it found one. In a bond or a structure the slab's atoms are marked (s) and the layer's (l), and z is from the slab's highest atom under the layer alone. Atoms count as bonded within 1.22 times the sum of their covalent radii plus 0.1 Å, and hollows of different stacking aren't told apart. Wavenumbers are with the slab held still, so by the reduced mass the stretch of a bond to one of its atoms is too low, by up to about half where that atom is much the lighter. The layer is held still too, so the stretch of a heavy atom's bond to one of its light atoms can be several times too low. The layer serves as the surface. Its atoms stay near their places in the lowest arrangement found in which all touch the slab, and none of the slab's moves by over about 1.8 Å. Each energy is taken against that layer alone. Whatever the equation names is added to the whole layer. Whether such a layer would form, or last at a process's temperature, isn't tested here. Each reactant and product is at its lowest found, in a cell of its own with the whole layer.", "the_layer_alone_in_rev-vdW-DF2": {"copies_by_their_bonds": {"Al to 3 Rh": 18}, "contacts_of_bonding_length_between_copies": {"Al–Al": 33}}, "search": "The learned potential PET-MAD began 32 scans, and refined the lowest. Another search began from a low pose of Rh(acac)(cod)* that DFT had relaxed. DFT tried only the lowest few paths, and a lower one may exist. Moves between sites are taken to be faster than the step.", "known_errors": ["Against 15 barriers of small molecules on Ru, Rh, Ir and NiAl, derived from measurements (three are those of functionals that match molecular beams, one of them RPBE), the mean absolute error was 0.41 eV (46% of the mean size) in rev-vdW-DF2, 0.50 (55%) in r²SCAN+rVV10, 0.35 (39%) in optB88-vdW and 0.16 (18%) in RPBE. On average rev-vdW-DF2 put the 7 from the gas 0.56 eV (77%) too low, the 5 splittings on the surface 0.29 eV (31%) too low and the 3 recombinations 0.28 eV (22%) too high. In rev-vdW-DF2, 29 differences between them of over 0.2 eV (0.87 on average) were 58% off, and 86% had the right sign. So rev-vdW-DF2 missed our pass mark (0.2 eV and 25%, with differences under 50% off and 85% right in sign). RPBE met it. Trends between faces are barely tested. No measured case had a halogen, a precursor or a large ligand, or was on Mo or a silicide.", "In all 26 whole reactions that were checked against tabulated enthalpies (of metal halides, carbonyls and RuO₄), all four methods put the way from the gaseous precursor to the film too far uphill, by a mean 1.6 to 1.9 eV a molecule (47% to 57% of the mean size). Their spread doesn't show this error, and how it's shared among the steps is unknown.", "That check is of clean faces. Among spectators only two values were checked, water's binding among O on Ru and CO's barrier to burning among O on Rh (with 0.44 of a layer, against the measured 0.5), and the mean absolute error was 0.18 eV (20% of the mean size) in rev-vdW-DF2, 0.33 (37%) in r²SCAN+rVV10, 0.18 (21%) in optB88-vdW and 0.27 (30%) in RPBE. These are too few for a pass.", "A lower arrangement may exist. A fragment that is no step's reactant has seldom had such a start.", "Of 161 random states and tops on covered faces, a search twice as long from another seed found one lower by over 0.1 eV for 29 (18%), by 1.12 eV at most, and only a higher one for 25. It found one for 1 of the 2 that had none.", "In 14 random cases with no spin in the narrower cells, VASP's r²SCAN+rVV10 gave the saddles' heights over their two ends within 0.008 eV of this program's on average (1.0% of their mean size), and 0.04 eV at worst."], "outcome": "The top is a saddle that was converged on DFT's forces, with a negative curvature along its mode. DFT relaxations from its two sides gave the structures before and after it. Those could stop at 0.05 eV/Å, so either may be a shelf and no true minimum.", "top_above_the_reactants_eV": {"covered": {"rev-vdW-DF2": 1.25, "r²SCAN+rVV10": 1.29, "optB88-vdW": 1.18, "RPBE": 0.75, "range": "0.54 eV, 48% of their mean size (0.11 eV without RPBE)"}}, "top_above_the_free_molecule_eV": {"covered": {"rev-vdW-DF2": -2.91, "r²SCAN+rVV10": -3.25, "optB88-vdW": -3.24, "RPBE": -1.06, "range": "2.19 eV, 84% of their mean size (0.34 eV without RPBE)", "signs": "agree"}}, "rates": {"about": "By transition-state theory, at kT/h over the highest in free energy of the top and the two sides, with no tunnelling, diffusion or count of equivalent paths. Where two fragments meet, a constant is per site, and is to be multiplied by both coverages. The adsorbate's atoms vibrate harmonically on a rigid slab, with imaginary modes and those under 50 cm⁻¹ raised to that, which understates the entropy of what is loosely bound. They leave out the layer's own vibrations and the entropy of its arrangements. The products apart have no energy here, so no rise to them is counted.", "°C": [200, 300, 400], "forward": {"rev-vdW-DF2_zero_point_change_to_the_top_eV": -0.05, "rev-vdW-DF2_prefactor_over_the_top_at_300_°C_per_s": "9.9e+13", "log10_rate_constant_per_s": {"rev-vdW-DF2": [1.2, 3.5, 5.1], "r²SCAN+rVV10": [0.7, 3.0, 4.7], "optB88-vdW": [1.9, 4.1, 5.6], "RPBE": [6.4, 7.8, 8.8], "range": [5.7, 4.8, 4.1], "range_without_RPBE": [1.2, 1.1, 0.9]}}, "from_the_gas": {"about": "Of an ideal gas that is trapped at every collision, and then either leaves or takes this step, on 15 sites a nm².", "collisions_per_site_and_s_at_10_Pa": [4600.0, 4200.0, 3800.0], "log10_chance_per_collision": {"rev-vdW-DF2": [0.0, 0.0, 0.0], "r²SCAN+rVV10": [0.0, 0.0, 0.0], "optB88-vdW": [0.0, 0.0, 0.0], "RPBE": [0.0, 0.0, 0.0], "range": [0.0, 0.0, 0.0], "range_without_RPBE": [0.0, 0.0, 0.0]}}}, "in_rev-vdW-DF2": {"apart": {"Rh(acac)(cod)*": "Rh to 4 Al; O to 1 Al; C to 1 Al; O to 2 Al"}, "along_the_path": {"before": {"eV_against_the_top_on_the_structures_mesh": -0.93, "parting_Rh1–C18_Å": 2.17, "bonded": "Rh to 4 Al; C to 1 Al; O to 1 Al; O to 2 Al"}, "top": {"eV_against_the_top_on_the_structures_mesh": 0.0, "parting_Rh1–C18_Å": 3.25, "bonded": "Rh to 4 Al and 1 Rh; C to 1 Al; O to 1 Al; O to 2 Al"}, "after": {"eV_against_the_top_on_the_structures_mesh": -0.04, "parting_Rh1–C18_Å": 3.74, "bonded": "Rh to 4 Al and 3 Rh; C to 1 Al; O to 1 Al; O to 2 Al"}}, "at_the_top": {"bonds_to_the_slab_Å": {"Rh1–Al(l)": [2.33, 2.43, 2.45, 2.56], "Rh1–Rh(s)": [2.72], "C6–Al(l)": [2.09], "O7–Al(l)": [1.8], "O15–Al(l)": [1.82, 2.0]}, "own_bonds_Å": {"C2–C6": 1.53, "Rh1–O7": 2.34, "C6–O7": 1.47, "C6–C8": 1.5, "C8–C10": 1.34, "C10–C11": 1.49, "C10–O15": 1.4, "C16–C18": 1.34, "C18–C20": 1.5, "C20–C23": 1.54, "C23–C26": 1.51, "C26–C28": 1.34, "C28–C30": 1.5, "C16–C33": 1.51, "C30–C33": 1.54}, "bader_charge_e": -3.91, "bader_charges_e": {"Rh1": -1.45, "C2": 0.01, "C6": -0.13, "O7": -1.24, "C8": -0.03, "C10": 0.4, "C11": 0.03, "O15": -1.47, "C16": -0.05, "C18": -0.06, "C20": 0.05, "C23": 0.06, "C26": -0.04, "C28": -0.06, "C30": 0.05, "C33": 0.06}, "work_function_eV": {"the_layer_alone": 4.57, "with_it": 4.08}, "wavenumbers_cm-1": "18 28 41 49 60 65 68 83 99 115 124 131 154 161 186 191 211 220 222 240 258 263 319 331 348 352 422 449 455 481 487 558 586 610 639 641 699 715 778 786 817 821 830 884 891 906 912 950 963 985 987 988 996 1000 1016 1049 1065 1074 1127 1135 1148 1173 1189 1219 1238 1248 1260 1298 1303 1334 1339 1345 1360 1377 1386 1389 1404 1405 1409 1415 1418 1435 1473 1645 1649 1655 2838 2868 2879 2884 2892 2905 2917 2918 2951 2954 2957 2984 2986 2990 3007 3013 3025 3030 3038"}}, "notes": ["Rh(acac)(cod)* is bound differently on the clean face (Rh to 2 Rh; C to 1 Rh (×3); O to 1 Rh (×2)), so the two faces' values are of unlike states.", "The clean face's top is no saddle.", "The two faces' tops are bound in unlike ways, so their difference includes a change of path."], "doubts": ["Some of these results are doubtful; see the notes after them."], "notes_on_the_results": {"doubts": ["Rh(acac)(cod)* is 0.21 eV higher in rev-vdW-DF2 in the lowest pose found with no bond past the usual limit.", "On a rigid slab the saddle has no imaginary mode, so its lowest one is left out of the rates.", "The top moves an atom of the slab or the layer by 1.26 Å, so it doesn't simply lie on the face as that was cut."]}, "run_times": ["a search for a fragment's layers with the learned potential PET-MAD (131 atoms): 1,475 s on 16 vCPUs (Intel Xeon).", "anneals by molecular dynamics, and relaxations with a learned potential, and not DFT (118 atoms): 59 s on one shared H100.", "relaxations with a learned potential, and not DFT (118 atoms): 1 s on one shared H100.", "rev-vdW-DF2 relaxation of a slab in our DFT code, 5 runs (118 atoms): 87 to 380 s each on 16 vCPUs (AMD EPYC, Intel Xeon).", "rev-vdW-DF2 single point on a slab in our DFT code, with a search for lower electronic states, 3 runs (118 atoms): 148 to 2,865 s each on 16 vCPUs (Intel Xeon).", "a search for a fragment's poses with the learned potential PET-MAD (153 atoms): 6,097 s on 16 vCPUs (Intel Xeon).", "a search for a step's saddles with the learned potential PET-MAD, 3 runs (153 atoms): 2,145 to 4,615 s each on 16 vCPUs (AMD EPYC, Intel Xeon).", "rev-vdW-DF2 search for a saddle and its ends in our DFT code, with the learned potential PET-MAD choosing the steps (153 atoms): 3,467 s on 16 vCPUs (AMD EPYC).", "r²SCAN+rVV10 single point on a slab in our DFT code, with a search for lower electronic states, 2 runs (118 to 153 atoms): 591 to 1,445 s each on 16 vCPUs (Intel Xeon).", "optB88-vdW single point on a slab in our DFT code, with a search for lower electronic states, 2 runs (118 to 153 atoms): 115 to 249 s each on 16 vCPUs (AMD EPYC, Intel Xeon).", "RPBE single point on a slab in our DFT code, with a search for lower electronic states, 2 runs (118 to 153 atoms): 131 to 132 s each on 16 vCPUs (Intel Xeon).", "a run of our DFT code that needed more memory (153 atoms): 349 s on 16 vCPUs (AMD EPYC).", "rev-vdW-DF2 single point on a slab in our DFT code, with a search for lower electronic states (153 atoms): 527 s on 32 vCPUs (AMD EPYC).", "rev-vdW-DF2 force constants of an adsorbate by finite differences in our DFT code, 6 runs (153 atoms): 1,630 to 2,721 s each on 16 vCPUs (AMD EPYC, Intel Xeon)."]}